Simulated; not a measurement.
{"series": "Core levels after a step on bare Ta(110): WCl₅ loses one Cl after another, the first as it arrives from the gas", "what_changes": "the number of ligands already lost", "about": "These values are gathered from the members' own records, and the series may have further members that aren't given here. A pair of members is compared in the methods that have both. The methods disagree on it if two put it in opposite orders, each by more than any stated margin, and it's otherwise too close to tell if one is within that margin. Signs are counted likewise. A percentage is null where the mean size is within the margin. Agreement between methods doesn't show that they're right.", "quantities": [{"quantity": "W 4f7/2 binding energy from the Fermi level, in eV", "methods_and_checks": ["Plane-wave PAW DFT in VASP 6.6.1, as the difference of total energies with and without a core hole, corrected on a surface for the hole's periodic images. Each functional takes the same structure, which r²SCAN+rVV10 in our DFT code relaxed, mostly from a learned potential's proposal. Each element's binding energies are tied to one measured line, so the functionals' agreement on their size shows little, and it's their changes between members that test them. The runs have a frozen core, and on our test molecules r²SCAN's 2p shifts of Al, Si, P and S were on average 6 to 7% larger than all-electron PySCF's, by up to 0.6 eV, and some metals' were off by as large a share or more. A small shift whose initial- and final-state parts nearly cancel can be off by a larger one. A member with unlike atoms of an element gives the sort that its note names. Unless the quantity names an element, that atom can be of another element from one member to the next, as the one that binds comes first. Outside metals each face has its own zero, its vacuum level, so a change of binding energy between faces includes that of their potentials, and spectra wouldn't show it as it stands. Members can differ in their site and coverage, and their own records have the known errors."], "members": [{"member": "0", "note": "4f7/2 of W in Cl4W, bonded to 4 Cl, and to 4 Ta of the surface; its own record has a doubt; its sort is unchecked against measurements", "r²SCAN": 31.08, "RPBE": 31.12, "PBEsol": 31.14}, {"member": "1", "note": "4f7/2 of W in Cl3W, bonded to 3 Cl, and to 4 Ta of the surface; its own record has a doubt; its sort is unchecked against measurements", "r²SCAN": 30.79, "RPBE": 30.85, "PBEsol": 30.89}], "agreement": {"margin": 0.1, "all methods": {"on_each_member's_sign": {"agree": 2, "disagree": 0}, "on_each_pair's_order": {"agree": 1, "disagree": 0}}, "RPBE against r²SCAN": {"on_each_member's_sign": {"agree": 2, "disagree": 0}, "on_each_pair's_order": {"agree": 1, "disagree": 0}, "mean_difference": 0.05, "mean_absolute_difference_as_percent_of_the_mean_size": 0.2, "mean_absolute_difference_in_changes_between_members_as_percent_of_their_mean_size": 6.9}, "PBEsol against r²SCAN": {"on_each_member's_sign": {"agree": 2, "disagree": 0}, "on_each_pair's_order": {"agree": 1, "disagree": 0}, "mean_difference": 0.08, "mean_absolute_difference_as_percent_of_the_mean_size": 0.3, "mean_absolute_difference_in_changes_between_members_as_percent_of_their_mean_size": 13.8}}}, {"quantity": "Cl 2p3/2 binding energy from the Fermi level, in eV", "methods_and_checks": ["Plane-wave PAW DFT in VASP 6.6.1, as the difference of total energies with and without a core hole, corrected on a surface for the hole's periodic images. Each functional takes the same structure, which r²SCAN+rVV10 in our DFT code relaxed, mostly from a learned potential's proposal. Each element's binding energies are tied to one measured line, so the functionals' agreement on their size shows little, and it's their changes between members that test them. The runs have a frozen core, and on our test molecules r²SCAN's 2p shifts of Al, Si, P and S were on average 6 to 7% larger than all-electron PySCF's, by up to 0.6 eV, and some metals' were off by as large a share or more. A small shift whose initial- and final-state parts nearly cancel can be off by a larger one. A member with unlike atoms of an element gives the sort that its note names. Unless the quantity names an element, that atom can be of another element from one member to the next, as the one that binds comes first. Outside metals each face has its own zero, its vacuum level, so a change of binding energy between faces includes that of their potentials, and spectra wouldn't show it as it stands. Members can differ in their site and coverage, and their own records have the known errors."], "members": [{"member": "0", "note": "2p3/2 of Cl, bonded to 3 Ta of the surface; its own record has a doubt; its sort is unchecked against measurements", "r²SCAN": 199.81, "RPBE": 199.83, "PBEsol": 199.85}, {"member": "1", "note": "2p3/2 of Cl, bonded to 3 Ta of the surface; its own record has a doubt; its sort is unchecked against measurements", "r²SCAN": 199.7, "RPBE": 199.72, "PBEsol": 199.74}], "agreement": {"margin": 0.1, "all methods": {"on_each_member's_sign": {"agree": 2, "disagree": 0}, "on_each_pair's_order": {"agree": 1, "disagree": 0}}, "RPBE against r²SCAN": {"on_each_member's_sign": {"agree": 2, "disagree": 0}, "on_each_pair's_order": {"agree": 1, "disagree": 0}, "mean_difference": 0.02, "mean_absolute_difference_as_percent_of_the_mean_size": 0.0, "mean_absolute_difference_in_changes_between_members_as_percent_of_their_mean_size": 0.0}, "PBEsol against r²SCAN": {"on_each_member's_sign": {"agree": 2, "disagree": 0}, "on_each_pair's_order": {"agree": 1, "disagree": 0}, "mean_difference": 0.04, "mean_absolute_difference_as_percent_of_the_mean_size": 0.0, "mean_absolute_difference_in_changes_between_members_as_percent_of_their_mean_size": 0.0}}}, {"quantity": "shift from the substrate's own line, of a surface atom that the species has changed, in eV", "methods_and_checks": ["Plane-wave PAW DFT in VASP 6.6.1, as the difference of total energies with and without a core hole, corrected on a surface for the hole's periodic images. Each functional takes the same structure, which r²SCAN+rVV10 in our DFT code relaxed, mostly from a learned potential's proposal. Each element's binding energies are tied to one measured line, so the functionals' agreement on their size shows little, and it's their changes between members that test them. The runs have a frozen core, and on our test molecules r²SCAN's 2p shifts of Al, Si, P and S were on average 6 to 7% larger than all-electron PySCF's, by up to 0.6 eV, and some metals' were off by as large a share or more. A small shift whose initial- and final-state parts nearly cancel can be off by a larger one. A member with unlike atoms of an element gives the sort that its note names. Unless the quantity names an element, that atom can be of another element from one member to the next, as the one that binds comes first. Outside metals each face has its own zero, its vacuum level, so a change of binding energy between faces includes that of their potentials, and spectra wouldn't show it as it stands. Members can differ in their site and coverage, and their own records have the known errors."], "members": [{"member": "0", "note": "4f7/2 of surface Ta bonded to 10 Ta, and to Cl of the species; its own record has a doubt; its sort is unchecked against measurements", "r²SCAN": 0.42, "RPBE": 0.4, "PBEsol": 0.41}, {"member": "1", "note": "4f7/2 of surface Ta bonded to 10 Ta, and to Cl of the species; its own record has a doubt; its sort is unchecked against measurements", "r²SCAN": 0.48, "RPBE": 0.44, "PBEsol": 0.45}], "agreement": {"margin": 0.1, "all methods": {"on_each_member's_sign": {"agree": 2, "disagree": 0}, "on_each_pair's_order": {"agree": 0, "disagree": 0, "too_close_to_tell": 1}}, "RPBE against r²SCAN": {"on_each_member's_sign": {"agree": 2, "disagree": 0}, "on_each_pair's_order": {"agree": 0, "disagree": 0, "too_close_to_tell": 1}, "mean_difference": -0.03, "mean_absolute_difference_as_percent_of_the_mean_size": 6.7, "mean_absolute_difference_in_changes_between_members_as_percent_of_their_mean_size": null}, "PBEsol against r²SCAN": {"on_each_member's_sign": {"agree": 2, "disagree": 0}, "on_each_pair's_order": {"agree": 0, "disagree": 0, "too_close_to_tell": 1}, "mean_difference": -0.02, "mean_absolute_difference_as_percent_of_the_mean_size": 4.4, "mean_absolute_difference_in_changes_between_members_as_percent_of_their_mean_size": null}}}]}